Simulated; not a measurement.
{"formula": "Ba2Y3Si2O8F5", "space_group": "Pba2", "property": "elastic stiffness", "method": {"name": "r²SCAN, from the stresses under strains of about 1% with the atoms relaxed, at 0 K", "program": "dft", "known_error": "In our tests of r²SCAN on semiconductors and insulators without moments, the bulk modulus was typically 6% from the measured one (167 crystals), and the shear modulus 4%, mostly too high (57)."}, "notes": ["The constants are the independent ones, in Voigt's notation, with x along a and y in the plane of a and b.", "The first three moduli are a polycrystal's, as Hill's means of Reuss's and Voigt's bounds, and they give the sound speeds and the Debye temperature. The hydrostatic bulk modulus is a single crystal's, in the limit of zero pressure. The minimum conductivity is Cahill's estimate of what vibrations alone would carry in the same solid fully disordered, at high temperature, and isn't the crystal's.", "An elastically stable crystal can still have unstable vibrations.", "The remaining notes are on the crystal's structure and ground state.", "The gap in r²SCAN is typically 20 to 30% too narrow, by our tests."], "structure": {"cell": {"a": 8.874, "b": 12.647, "c": 5.095}, "sites": [["Ba", "4c", 0.1414, 0.2945, 0], ["Y", "2a", 0, 0, 0.0042], ["Y", "4c", 0.1781, 0.5609, 0.444], ["Si", "4c", 0.0766, 0.8429, 0.4386], ["O", "4c", 0.0825, 0.8581, 0.7536], ["O", "4c", 0.0885, 0.1264, 0.3176], ["O", "4c", 0.1222, 0.7259, 0.3339], ["O", "4c", 0.1873, 0.9259, 0.2804], ["F", "2b", 0, 0.5, 0.1551], ["F", "4c", 0.0622, 0.4102, 0.6093], ["F", "4c", 0.2273, 0.0779, 0.8436]], "relaxed_in": "r²SCAN", "starting_structure": "a measured one from the Crystallography Open Database"}, "values": {"bulk_modulus_GPa": 97.6, "shear_modulus_GPa": 45.5, "young_modulus_GPa": 118, "poisson_ratio": 0.3, "elastically_stable": true, "elastic_constants_GPa": {"C11": 171, "C12": 74.2, "C13": 65.9, "C22": 190, "C23": 72.6, "C33": 116, "C44": 46.6, "C55": 43.0, "C66": 54.1}, "density_g_per_cm3": 4.77, "hydrostatic_bulk_modulus_GPa": 95.0, "bulk_modulus_bounds_GPa": [95.0, 100], "shear_modulus_bounds_GPa": [44.6, 46.4], "universal_anisotropy_index": 0.26, "bulk_over_shear_modulus": 2.15, "young_moduli_along_x_y_z_GPa": [126, 136, 78.5], "linear_compressibilities_along_x_y_z_per_TPa": [2.74, 1.97, 5.82], "longitudinal_sound_speed_km_per_s": 5.76, "transverse_sound_speed_km_per_s": 3.09, "mean_sound_speed_km_per_s": 3.45, "debye_temperature_K": 423, "minimum_lattice_thermal_conductivity_W_per_m_K": 1.1}, "ground_state": {"method": "r²SCAN", "program": "dft", "energy_above_hull_meV_per_atom": 3, "magnetic_order": "none"}, "run_times": {"this_property": ["r²SCAN relaxation in a fixed cell for the elastic constants, 7 runs (40 atoms, 36 k-points): from 32 s (2 steps) to 76 s (6 steps) on 16 vCPUs (AMD EPYC), summing to 7.3 min."]}}